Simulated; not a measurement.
{"formula": "LaTaON2", "space_group": "Fmmm", "property": "Seebeck coefficient against doping and temperature", "of": {"carriers": "holes"}, "method": {"name": "Boltzmann equation at a constant relaxation time, on r²SCAN's bands with spin–orbit coupling", "program": "The DFT code and BoltzTraP2 26.3.1", "known_error": "In our tests on 18 doped crystals with gaps under 1 eV in r²SCAN, it missed 76 measured coefficients by 24 μV/K in the median, and nine in ten by under 100."}, "notes": ["BoltzTraP2 interpolated the bands from 603 k-points that symmetry leaves distinct, and misses further points near the edges by about 1 meV.", "Each mass is that of one parabolic band with as many holes and the same conductivity or Seebeck coefficient. Those are of the holes alone, and count the undoped crystal's own among them.", "The values without an axis are for grains of all orientations side by side.", "While one sign of carrier conducts, the coefficient depends on how the relaxation time changes with energy, and not on its length. The second set of values has scattering in proportion to the density of states, which in doped crystals missed measurements by more, nearly always falling short, and sometimes had the wrong sign.", "Doping only moves the Fermi level in the static crystal's bands, which is crude at 10²¹ per cm³. Phonon drag and polarons are left out, and whether the crystal can be so doped or so heated isn't calculated."], "caution": "Some of these results are doubtful; see the notes after them.", "structure": {"cell": {"a": 7.911, "b": 8.031, "c": 8.268}, "sites": [["La", "8i", 0, 0, 0.2459], ["Ta", "8e", 0.25, 0.25, 0], ["O", "8h", 0, 0.3103, 0], ["N", "8f", 0.25, 0.25, 0.25], ["N", "8g", 0.1901, 0, 0]], "relaxed_in": "r²SCAN", "starting_structure": "a calculated one from the Materials Project"}, "values": {"net_doping_per_cm3": [1e+18, 1e+19, 1e+20, 1e+21], "seebeck_coefficient_microvolt_per_K": {"300 K": [592, 396, 215, 70], "600 K": [693, 495, 301, 126], "900 K": [230, 539, 353, 168]}, "seebeck_coefficient_with_scattering_by_density_of_states_microvolt_per_K": {"300 K": [448, 256, 112, 49], "600 K": [601, 405, 223, 87], "900 K": [-35, 457, 284, 117]}, "seebeck_coefficient_by_axis_microvolt_per_K": {"a": {"300 K": [613, 418, 236, 82], "600 K": [713, 517, 322, 137], "900 K": [-233, 525, 364, 172]}, "b": {"300 K": [597, 401, 217, 69], "600 K": [694, 496, 301, 126], "900 K": [359, 544, 354, 171]}, "c": {"300 K": [586, 391, 211, 70], "600 K": [690, 493, 298, 124], "900 K": [210, 535, 350, 165]}}, "conductivity_over_relaxation_time_1e18_per_ohm_m_s": {"300 K": [0.03, 0.3, 2.7, 24], "600 K": [0.026, 0.26, 2.5, 24], "900 K": [0.043, 0.24, 2.4, 23]}, "conductivity_over_relaxation_time_by_axis_1e18_per_ohm_m_s": {"a": {"300 K": [0.0034, 0.034, 0.33, 3.7], "600 K": [0.0035, 0.035, 0.35, 3.7], "900 K": [0.012, 0.037, 0.36, 3.6]}, "b": {"300 K": [0.04, 0.39, 3.7, 32], "600 K": [0.034, 0.34, 3.4, 32], "900 K": [0.052, 0.33, 3.2, 31]}, "c": {"300 K": [0.047, 0.46, 4.2, 36], "600 K": [0.039, 0.39, 3.8, 35], "900 K": [0.066, 0.36, 3.6, 34]}}, "undoped_seebeck_coefficient_microvolt_per_K": {"600 K": -458, "900 K": -322}, "undoped_seebeck_coefficient_with_scattering_by_density_of_states_microvolt_per_K": {"600 K": -632, "900 K": -456}, "undoped_seebeck_coefficient_by_axis_microvolt_per_K": {"a": {"600 K": -824, "900 K": -588}, "b": {"600 K": -257, "900 K": -188}, "c": {"600 K": -482, "900 K": -336}}, "undoped_conductivity_over_relaxation_time_1e18_per_ohm_m_s": {"600 K": 0.00098, "900 K": 0.046}, "undoped_conductivity_over_relaxation_time_by_axis_1e18_per_ohm_m_s": {"a": {"600 K": 0.00043, "900 K": 0.019}, "b": {"600 K": 0.00096, "900 K": 0.046}, "c": {"600 K": 0.0016, "900 K": 0.072}}, "undoped_carriers_of_each_sign_per_cm3": {"600 K": 1e+16, "900 K": 5.1e+17}, "fermi_level_below_the_valence_band_top_eV": {"300 K": [-0.1, -0.04, 0.03, 0.15], "600 K": [-0.28, -0.16, -0.03, 0.14], "900 K": [-0.46, -0.29, -0.11, 0.11]}, "conductivity_mass_in_electron_masses": {"300 K": [0.93, 0.95, 1.0, 1.2], "600 K": [1.1, 1.1, 1.1, 1.2], "900 K": [1.2, 1.2, 1.2, 1.2]}, "seebeck_mass_in_electron_masses": {"300 K": [2.1, 2.2, 2.3, 2.4], "600 K": [2.4, 2.4, 2.4, 2.4], "900 K": [2.4, 2.4, 2.4, 2.4]}, "highest_power_factor_over_relaxation_time_1e10_W_per_m_K2_s": {"300 K": 15, "600 K": 38, "900 K": 65}, "doping_at_that_power_factor_per_cm3": {"300 K": 3e+20, "600 K": 8e+20, "900 K": 1e+21}, "seebeck_coefficient_at_that_power_factor_microvolt_per_K": {"300 K": 144, "600 K": 141, "900 K": 168}, "gap_of_these_bands_eV": 0.98}, "ground_state": {"method": "r²SCAN", "program": "dft", "energy_above_hull_meV_per_atom": 50, "magnetic_order": "none"}, "notes_on_the_results": {"notes": ["The undoped crystal's own electrons and holes change the coefficient by 10 μV/K or more up to 10¹⁹ per cm³ at 900 K, and the second set's often at heavier doping and lower temperature too. Those values hang on the gap, and on giving electrons and holes the same relaxation time. r²SCAN usually makes a gap too narrow. HSE06 gives these bands a gap of 1.60 eV.", "The bands have a gap of 0.98 eV, against a gap of 0.99 eV without spin–orbit coupling. r²SCAN puts empty f bands too low and filled ones too high, so these results would be unreliable if the narrow f bands of La lay near a band edge, which this calculation doesn't tell.", "Within 0.3 eV of their top, the valence bands have maxima at Γ (one valley), at the zone-boundary point k = (1, 0, 0) (one valley, 0.03 eV lower) and at the zone-boundary point k = (1, 0, 0) (one valley, 0.12 eV lower). Here k is in the reciprocal axes of the conventional cell. Valleys with a barrier of under 15 meV between them count as one.", "The undoped values hang on the gap, and the coefficient above all on the assumption that electrons and holes have the same relaxation time. At 600 K they hold only for a perfect crystal, since a real one's defects can outnumber so few carriers. At 300 K the gap is too wide for the sums to give them.", "The highest power factor is sought among the dopings of 10¹⁷ to 10²¹ per cm³ that give the coefficient the carriers' own sign, and leave the Fermi level within 0.5 eV of the gap. At 900 K it is still rising at one of those limits.", "The remaining notes are on the crystal's structure and ground state.", "The crystal's relaxation began in space group C2/m with 10 atoms in the primitive cell, and ended within 0.03 Å of the higher symmetry of space group Fmmm.", "The crystal lies 50 meV per atom above another structure of this formula, one from OQMD in space group P1.", "At its size, the gap in r²SCAN is typically 20 to 40% too narrow, by our tests, and can be under half the real one."]}, "run_times": {"this_property": ["r²SCAN+SOC single point with band energies, 3 runs (10 atoms, 4×4×4 k-mesh): from 18 s (bands at 91 k-points) to 37 s (bands at 255 k-points) on 16 vCPUs (AMD EPYC), summing to 83 s.", "BoltzTraP2, band interpolation and Boltzmann transport (10 atoms, 7 bands, 603 irreducible k-points): 7 s on 4 vCPUs (Intel Xeon).", "BoltzTraP2, band interpolation and search for valleys (10 atoms, 7 bands, 603 irreducible k-points): 5 s on 4 vCPUs (Intel Xeon).", "Together these used 23 vCPU-minutes."]}}